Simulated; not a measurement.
{"formula": "BaLaAgSe2S", "space_group": "Cmcm", "property": "relaxed structure and formation energy", "method": {"name": "r²SCAN+rVV10", "program": "dft", "known_error": "On compounds with a large volume per atom in our tests, it missed measured formation enthalpies by 0.06 eV per atom and volumes by 1.7% on average. Its competing phases and elements may have used one too. Put on one zero, their energies agreed within 0.13 meV per atom in nine of ten, but about one magnetic run in fifty ended in another state."}, "notes": ["A learned potential took the relaxation's first steps, and DFT finished it. No distortion of lower symmetry was looked for, except any that an order of spins or orbitals brings, so the crystal may be unstable against one.", "The hull is built from a list of measured and predicted phases of these elements, in the same method. Most of those were relaxed by a learned potential and then loosely by DFT, which in a few left the potential's cell as it was.", "In our tests the cohesive energies of 22 transition metals missed by 0.4 eV per atom on average, and a compound carries its elements' errors in proportion.", "Our list of phases has no other structure of this formula, so none was compared.", "r²SCAN+rVV10 puts Cu's and Ag's filled d levels too high, so such a compound's gap is typically 0.6 to 1.1 eV too narrow, and can close."], "values": {"formation_energy_eV_per_atom": -1.908, "energy_above_hull_meV_per_atom": 0, "cohesive_energy_eV_per_atom": 4.93, "band_gap_eV": 1.87, "gap_is_direct": false, "least_direct_gap_eV": 2.25, "density_g_per_cm3": 5.8, "volume_Å3_per_atom": 27.41, "magnetic_order": "none", "dimensions_of_bonding": 3, "is_polar": false, "nearest_neighbours_Å": {"Ag–S": 2.6, "Ag–Se": 2.63, "La–S": 2.9, "Ba–S": 3.17}, "neighbours": {"Ag": "2 S at 2.60 Å, 2 Se at 2.63 Å and 4 La at 3.49 Å [AgS₂Se₂ tetrahedron, angles 103 to 113°]", "Ba": "2 S at 3.17 Å and 6 Se (4 at 3.41 and 2 at 3.60 Å)", "La": "2 S at 2.90 Å, 4 Se at 3.03 Å and 4 Ag at 3.49 Å [LaS₂Se₄ octahedron]", "Se": "1 Ag at 2.63 Å, 2 La at 3.03 Å and 3 Ba (2 at 3.41 and 1 at 3.60 Å)", "S": "2 Ag at 2.60 Å (113° apart), 2 La at 2.90 Å and 2 Ba at 3.17 Å"}, "shortest_distances_of_other_pairs_Å": {"Ag–Ba": 3.74}, "lowest_mixture_of_other_formulas": [{"formula": "BaLaAgSe3", "space_group": "Cmcm", "share_of_atoms": 0.667, "formation_energy_eV_per_atom": -1.865, "structure_is_by_analogy": true}, {"formula": "BaLaAgS3", "space_group": "Pnma", "share_of_atoms": 0.333, "formation_energy_eV_per_atom": -1.953, "structure_is_from": "OQMD"}], "energy_above_that_mixture_meV_per_atom": -13}, "structure": {"cell": {"a": 4.343, "b": 14.02, "c": 10.804}, "sites": [["Ag", "4c", 0, 0.4732, 0.25], ["Ba", "4c", 0, 0.7399, 0.25], ["La", "4a", 0, 0, 0], ["Se", "8f", 0, 0.3567, 0.0588], ["S", "4c", 0, 0.0755, 0.25]], "relaxed_in": "r²SCAN+rVV10", "before_relaxation": {"source": "a calculated one from the Open Quantum Materials Database", "space_group": "Cmcm", "cell": {"a": 4.375, "b": 14.214, "c": 10.905}, "sites": [["Ag", "4c", 0, 0.4723, 0.25], ["Ba", "4c", 0, 0.7392, 0.25], ["La", "4a", 0, 0, 0], ["Se", "8f", 0, 0.3577, 0.0583], ["S", "4c", 0, 0.0742, 0.25]]}}, "notes_on_the_results": {"notes": ["Through its 2 Se and 2 S, Ag shares edges with 3 Ba and 4 La, and corners with 2 Ag (Ag–S–Ag 113°) and 4 Ba. Through its 6 Se and 2 S, Ba shares faces with 2 Ba, edges with 3 Ag, 4 Ba and 6 La, and corners with 4 Ag and 4 La. Through its 4 Se and 2 S, La shares edges with 4 Ag, 6 Ba and 2 La, and corners with 4 Ba and 2 La (La–S–La 137°).", "The formation energy is relative to fcc Ag, bcc Ba, double hcp La, trigonal Se and orthorhombic S₈.", "No moments survive from a start with parallel spins.", "The band gap is indirect, from Γ to the zone-boundary point k = (0, 1, 0). The least direct gap lies at a point near k = (0, 0.71, 0). Here k is in the reciprocal axes of the conventional cell."]}, "run_times": {"relaxation_and_ground_state": ["The learned potential PET-MAD, first guess at the structure, which DFT may not use (12 atoms): 23 s on 4 vCPUs (AMD EPYC).", "r²SCAN+rVV10 single point, 2 runs (12 atoms): 20 s (48 k-points, spin-polarised) and 21 s (144 k-points) on 4 vCPUs (AMD EPYC).", "r²SCAN+rVV10 relaxation (12 atoms, 48 k-points, 6 steps): 14 s on 16 vCPUs (AMD EPYC).", "r²SCAN+rVV10 single point with band energies (12 atoms, 48 k-points, bands at 52 k-points): 9 s on 16 vCPUs (AMD EPYC).", "r²SCAN+rVV10 single point with band energies, 2 runs (12 atoms, 48 k-points): 12 s (bands at 8 k-points) and 18 s (bands at 16 k-points) on 4 vCPUs (AMD EPYC).", "Together these used 12 vCPU-minutes."]}}